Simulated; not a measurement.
{"material": "amorphous Ta₀.₆Mg₀.₄O₁.₉ on 4H-SiC", "family": "amorphous insulators on GaN and silicon carbide", "design": {"channel": "4H-SiC", "host": "Ta", "guest": "Mg", "share": 0.4, "nitrogen": 0}, "what": "one periodic stack of amorphous Ta₀.₆Mg₀.₄O₁.₉ and 4H-SiC(0001), with two interfaces", "formula": "Mg13Ta20C120H24O75Si120", "method": "Quenched from the melt with the learned potential PET-MAD, and partly relaxed in r²SCAN with the channel's inner planes held. The barriers use this stack's line-up, HSE06 edges for the channel, and dielectric-dependent PBE0 edges for the vibrating glass. The channel is two mirrored halves, whose backs are capped with hydrogen and face each other across a gap.", "check_against_measurements": {"summary": "Barriers for holes were compared with 18 photoemission values from three groups, mostly of simple oxides on GaN. A change of insulator within one group's values was 0.63 eV off, against 1.03 eV for predicting no change, but among the metal oxides alone it was hardly better than predicting no change. Barriers for electrons failed the same check (1.6 eV off, no better than no change), and oxynitrides, the interface's own dipole and the other properties are unchecked.", "properties": {"barrier for holes": {"bar": "missed, with an error in a change of 0.63 eV, where 0.5 was allowed and predicting no change gives 1.03", "least_change_taken_as_resolved": "0.65 eV"}}, "failed": {"barrier for electrons": "an error in a change of 1.63 eV, against a bar of 0.50 and 1.60 for predicting no change"}}, "known_limit": "Against 12 measured cases on GaN and SiC, ten of this method's conduction edges were within about 0.8 eV, as often high as low. MgO's was about 3 eV too low, and that of an oxide of Al and Ti 1.5 eV too high. So a change in the barrier for electrons between insulators was no better than predicting none.", "caveats": ["By our own rule, a cell is partly crystallised if its cations' strongest Bragg peak is over half a perfect crystal's. Glassy ones have 0.15 to 0.4 of it, and some lie between.", "The hybrid's gaps of these glasses can miss those of real films by about 2 eV either way. Silica's is 9.9 eV against a measured 8.9 (Afanas'ev and Stesmans, 2000), and MgO's barriers on GaN are 2.3 eV for holes and 0.1 for electrons, against a measured 1.2 and 2.8 (Supardan and colleagues, 2019)."], "quench_ps": 13.8, "partly_crystallised": false, "strongest_bragg_peak_of_the_cations": 0.246, "barriers_ev": {"electrons": 0.627, "holes": 2.511}, "r2scan_gap_at_one_k_point_ev": 2.445, "largest_force_left_ev_angstrom": 0.13, "structure_from_learned_potential": {"lattice_angstrom": [[9.228, 5.328, 0.0], [-9.228, 5.328, 0.0], [0.0, 0.0, 45.502]], "sites_fractional": [["Si", 0.9986, 0.5029, 0.6009], ["Si", 0.1663, 0.8362, 0.6035], ["Si", 0.0095, 0.0078, 0.605], ["Si", 0.1682, 0.341, 0.603], ["Si", 0.3323, 0.6662, 0.6033], ["Si", 0.3328, 0.1703, 0.6033], ["Si", 0.4993, 0.5041, 0.6024], ["Si", 0.6694, 0.8363, 0.601], ["Si", 0.4992, 0.0013, 0.6034], ["Si", 0.6658, 0.3382, 0.6024], ["Si", 0.8344, 0.6708, 0.6007], ["Si", 0.8354, 0.1698, 0.602], ["C", 0.168, 0.669, 0.5888], ["C", 0.3343, 0.0037, 0.5892], ["C", 0.1689, 0.1733, 0.5891], ["C", 0.3342, 0.5035, 0.5885], ["C", 0.4996, 0.8343, 0.589], ["C", 0.4988, 0.3365, 0.5889], ["C", 0.6666, 0.6686, 0.588], ["C", 0.8382, 0.0031, 0.5891], ["C", 0.6663, 0.169, 0.5893], ["C", 0.8326, 0.5032, 0.5876], ["C", 0.0012, 0.8382, 0.5891], ["C", 0.0006, 0.3364, 0.5883], ["Si", 0.1673, 0.6673, 0.5472], ["Si", 0.3336, 0.0008, 0.5475], ["Si", 0.1668, 0.1677, 0.5475], ["Si", 0.3333, 0.5004, 0.547], ["Si", 0.4994, 0.8333, 0.5472], ["Si", 0.4993, 0.3335, 0.5472], ["Si", 0.6664, 0.6667, 0.5466], ["Si", 0.8349, 0.0005, 0.5473], ["Si", 0.6661, 0.1669, 0.5474], ["Si", 0.8331, 0.5004, 0.5465], ["Si", 0.0005, 0.8347, 0.5474], ["Si", 0.0002, 0.3337, 0.5469], ["C", 0.1667, 0.5, 0.5332], ["C", 0.3333, 0.8333, 0.5332], ["C", 0.1667, 1.0, 0.5332], ["C", 0.3333, 0.3333, 0.5332], ["C", 0.5, 0.6667, 0.5332], ["C", 0.5, 0.1667, 0.5332], ["C", 0.6667, 0.5, 0.5332], ["C", 0.8333, 0.8333, 0.5332], ["C", 0.6667, 1.0, 0.5332], ["C", 0.8333, 0.3333, 0.5332], ["C", 0.0, 0.6667, 0.5332], ["C", 0.0, 0.1667, 0.5332], ["Si", 0.1667, 0.5, 0.4916], ["Si", 0.3333, 0.8333, 0.4916], ["Si", 0.1667, 1.0, 0.4916], ["Si", 0.3333, 0.3333, 0.4916], ["Si", 0.5, 0.6667, 0.4916], ["Si", 0.5, 0.1667, 0.4916], ["Si", 0.6667, 0.5, 0.4916], ["Si", 0.8333, 0.8333, 0.4916], ["Si", 0.6667, 1.0, 0.4916], ["Si", 0.8333, 0.3333, 0.4916], ["Si", 0.0, 0.6667, 0.4916], ["Si", 0.0, 0.1667, 0.4916], ["C", 0.1667, 0.6667, 0.4777], ["C", 0.3333, 0.0, 0.4777], ["C", 0.1667, 0.1667, 0.4777], ["C", 0.3333, 0.5, 0.4777], ["C", 0.5, 0.8333, 0.4777], ["C", 0.5, 0.3333, 0.4777], ["C", 0.6667, 0.6667, 0.4777], ["C", 0.8333, 0.0, 0.4777], ["C", 0.6667, 0.1667, 0.4777], ["C", 0.8333, 0.5, 0.4777], ["C", 0.0, 0.8333, 0.4777], ["C", 0.0, 0.3333, 0.4777], ["Si", 0.1667, 0.6667, 0.4362], ["Si", 0.3333, 0.0, 0.4362], ["Si", 0.1667, 0.1667, 0.4362], ["Si", 0.3333, 0.5, 0.4362], ["Si", 0.5, 0.8333, 0.4362], ["Si", 0.5, 0.3333, 0.4362], ["Si", 0.6667, 0.6667, 0.4362], ["Si", 0.8333, 0.0, 0.4362], ["Si", 0.6667, 0.1667, 0.4362], ["Si", 0.8333, 0.5, 0.4362], ["Si", 0.0, 0.8333, 0.4362], ["Si", 0.0, 0.3333, 0.4362], ["C", 1.0, 0.5, 0.4225], ["C", 0.1667, 0.8333, 0.4225], ["C", 0.0, 0.0, 0.4225], ["C", 0.1667, 0.3333, 0.4225], ["C", 0.3333, 0.6667, 0.4225], ["C", 0.3333, 0.1667, 0.4225], ["C", 0.5, 0.5, 0.4225], ["C", 0.6667, 0.8333, 0.4225], ["C", 0.5, 1.0, 0.4225], ["C", 0.6667, 0.3333, 0.4225], ["C", 0.8333, 0.6667, 0.4225], ["C", 0.8333, 0.1667, 0.4225], ["Si", 1.0, 0.5, 0.3809], ["Si", 0.1667, 0.8333, 0.3809], ["Si", 0.0, 0.0, 0.3809], ["Si", 0.1667, 0.3333, 0.3809], ["Si", 0.3333, 0.6667, 0.3809], ["Si", 0.3333, 0.1667, 0.3809], ["Si", 0.5, 0.5, 0.3809], ["Si", 0.6667, 0.8333, 0.3809], ["Si", 0.5, 1.0, 0.3809], ["Si", 0.6667, 0.3333, 0.3809], ["Si", 0.8333, 0.6667, 0.3809], ["Si", 0.8333, 0.1667, 0.3809], ["C", 0.1667, 0.6667, 0.3671], ["C", 0.3333, 0.0, 0.3671], ["C", 0.1667, 0.1667, 0.3671], ["C", 0.3333, 0.5, 0.3671], ["C", 0.5, 0.8333, 0.3671], ["C", 0.5, 0.3333, 0.3671], ["C", 0.6667, 0.6667, 0.3671], ["C", 0.8333, 0.0, 0.3671], ["C", 0.6667, 0.1667, 0.3671], ["C", 0.8333, 0.5, 0.3671], ["C", 0.0, 0.8333, 0.3671], ["C", 0.0, 0.3333, 0.3671], ["H", 0.1667, 0.6667, 0.3435], ["H", 0.3333, 0.0, 0.3435], ["H", 0.1667, 0.1667, 0.3435], ["H", 0.3333, 0.5, 0.3435], ["H", 0.5, 0.8333, 0.3435], ["H", 0.5, 0.3333, 0.3435], ["H", 0.6667, 0.6667, 0.3435], ["H", 0.8333, 0.0, 0.3435], ["H", 0.6667, 0.1667, 0.3435], ["H", 0.8333, 0.5, 0.3435], ["H", 0.0, 0.8333, 0.3435], ["H", 0.0, 0.3333, 0.3435], ["Si", 0.9986, 0.5051, 0.9974], ["Si", 0.166, 0.8333, 0.0015], ["Si", 0.0062, 0.0071, 0.0002], ["Si", 0.1694, 0.3373, 0.0001], ["Si", 0.3315, 0.6619, 0.0003], ["Si", 0.3329, 0.1675, 0.0012], ["Si", 0.5017, 0.5041, 0.0014], ["Si", 0.6667, 0.8328, 0.0], ["Si", 0.4988, 0.0014, 0.0], ["Si", 0.6628, 0.3321, 0.9989], ["Si", 0.8346, 0.6733, 0.0014], ["Si", 0.8346, 0.168, 0.9982], ["C", 0.1659, 0.6658, 0.0136], ["C", 0.3331, 0.0006, 0.0144], ["C", 0.1691, 0.1714, 0.0146], ["C", 0.3344, 0.4997, 0.0152], ["C", 0.4991, 0.8336, 0.0129], ["C", 0.5, 0.3351, 0.0138], ["C", 0.6676, 0.6691, 0.0147], ["C", 0.8346, 0.0016, 0.0129], ["C", 0.6677, 0.1679, 0.0132], ["C", 0.8313, 0.5016, 0.0124], ["C", 0.0015, 0.8377, 0.0146], ["C", 0.0001, 0.3371, 0.0122], ["Si", 0.1662, 0.6658, 0.0551], ["Si", 0.3334, 1.0, 0.0556], ["Si", 0.1671, 0.1677, 0.0557], ["Si", 0.3332, 0.4996, 0.0559], ["Si", 0.4998, 0.8335, 0.0549], ["Si", 0.5001, 0.3336, 0.0554], ["Si", 0.6668, 0.6672, 0.0558], ["Si", 0.8336, 0.0005, 0.0548], ["Si", 0.6672, 0.167, 0.0549], ["Si", 0.833, 0.4998, 0.0547], ["Si", 0.0002, 0.8343, 0.0557], ["Si", 0.9999, 0.3343, 0.0544], ["C", 0.1667, 0.5, 0.069], ["C", 0.3333, 0.8333, 0.069], ["C", 0.1667, 1.0, 0.069], ["C", 0.3333, 0.3333, 0.069], ["C", 0.5, 0.6667, 0.069], ["C", 0.5, 0.1667, 0.069], ["C", 0.6667, 0.5, 0.069], ["C", 0.8333, 0.8333, 0.069], ["C", 0.6667, 1.0, 0.069], ["C", 0.8333, 0.3333, 0.069], ["C", 0.0, 0.6667, 0.069], ["C", 0.0, 0.1667, 0.069], ["Si", 0.1667, 0.5, 0.1107], ["Si", 0.3333, 0.8333, 0.1107], ["Si", 0.1667, 1.0, 0.1107], ["Si", 0.3333, 0.3333, 0.1107], ["Si", 0.5, 0.6667, 0.1107], ["Si", 0.5, 0.1667, 0.1107], ["Si", 0.6667, 0.5, 0.1107], ["Si", 0.8333, 0.8333, 0.1107], ["Si", 0.6667, 1.0, 0.1107], ["Si", 0.8333, 0.3333, 0.1107], ["Si", 0.0, 0.6667, 0.1107], ["Si", 0.0, 0.1667, 0.1107], ["C", 0.1667, 0.6667, 0.1245], ["C", 0.3333, 0.0, 0.1245], ["C", 0.1667, 0.1667, 0.1245], ["C", 0.3333, 0.5, 0.1245], ["C", 0.5, 0.8333, 0.1245], ["C", 0.5, 0.3333, 0.1245], ["C", 0.6667, 0.6667, 0.1245], ["C", 0.8333, 0.0, 0.1245], ["C", 0.6667, 0.1667, 0.1245], ["C", 0.8333, 0.5, 0.1245], ["C", 0.0, 0.8333, 0.1245], ["C", 0.0, 0.3333, 0.1245], ["Si", 0.1667, 0.6667, 0.166], ["Si", 0.3333, 0.0, 0.166], ["Si", 0.1667, 0.1667, 0.166], ["Si", 0.3333, 0.5, 0.166], ["Si", 0.5, 0.8333, 0.166], ["Si", 0.5, 0.3333, 0.166], ["Si", 0.6667, 0.6667, 0.166], ["Si", 0.8333, 0.0, 0.166], ["Si", 0.6667, 0.1667, 0.166], ["Si", 0.8333, 0.5, 0.166], ["Si", 0.0, 0.8333, 0.166], ["Si", 0.0, 0.3333, 0.166], ["C", 1.0, 0.5, 0.1797], ["C", 0.1667, 0.8333, 0.1797], ["C", 0.0, 0.0, 0.1797], ["C", 0.1667, 0.3333, 0.1797], ["C", 0.3333, 0.6667, 0.1797], ["C", 0.3333, 0.1667, 0.1797], ["C", 0.5, 0.5, 0.1797], ["C", 0.6667, 0.8333, 0.1797], ["C", 0.5, 1.0, 0.1797], ["C", 0.6667, 0.3333, 0.1797], ["C", 0.8333, 0.6667, 0.1797], ["C", 0.8333, 0.1667, 0.1797], ["Si", 1.0, 0.5, 0.2213], ["Si", 0.1667, 0.8333, 0.2213], ["Si", 0.0, 0.0, 0.2213], ["Si", 0.1667, 0.3333, 0.2213], ["Si", 0.3333, 0.6667, 0.2213], ["Si", 0.3333, 0.1667, 0.2213], ["Si", 0.5, 0.5, 0.2213], ["Si", 0.6667, 0.8333, 0.2213], ["Si", 0.5, 1.0, 0.2213], ["Si", 0.6667, 0.3333, 0.2213], ["Si", 0.8333, 0.6667, 0.2213], ["Si", 0.8333, 0.1667, 0.2213], ["C", 0.1667, 0.6667, 0.2352], ["C", 0.3333, 0.0, 0.2352], ["C", 0.1667, 0.1667, 0.2352], ["C", 0.3333, 0.5, 0.2352], ["C", 0.5, 0.8333, 0.2352], ["C", 0.5, 0.3333, 0.2352], ["C", 0.6667, 0.6667, 0.2352], ["C", 0.8333, 0.0, 0.2352], ["C", 0.6667, 0.1667, 0.2352], ["C", 0.8333, 0.5, 0.2352], ["C", 0.0, 0.8333, 0.2352], ["C", 0.0, 0.3333, 0.2352], ["H", 0.1667, 0.6667, 0.2587], ["H", 0.3333, 0.0, 0.2587], ["H", 0.1667, 0.1667, 0.2587], ["H", 0.3333, 0.5, 0.2587], ["H", 0.5, 0.8333, 0.2587], ["H", 0.5, 0.3333, 0.2587], ["H", 0.6667, 0.6667, 0.2587], ["H", 0.8333, 0.0, 0.2587], ["H", 0.6667, 0.1667, 0.2587], ["H", 0.8333, 0.5, 0.2587], ["H", 0.0, 0.8333, 0.2587], ["H", 0.0, 0.3333, 0.2587], ["O", 0.7814, 0.5449, 0.7918], ["O", 0.9907, 0.5134, 0.9612], ["Ta", 0.6957, 0.6965, 0.9315], ["Ta", 0.3513, 0.5015, 0.9373], ["Mg", 0.8721, 0.0033, 0.711], ["Mg", 0.4511, 0.3702, 0.8848], ["O", 0.0356, 0.0325, 0.9648], ["Mg", 0.3197, 0.8316, 0.6583], ["O", 0.7354, 0.9209, 0.7445], ["O", 0.0495, 0.1574, 0.6918], ["O", 0.6229, 0.0991, 0.9149], ["Ta", 0.1886, 0.1163, 0.6746], ["O", 0.3313, 0.0825, 0.9147], ["O", 0.5965, 0.3134, 0.9017], ["O", 0.5856, 0.0987, 0.7443], ["O", 0.8371, 0.1645, 0.6376], ["O", 0.9744, 0.226, 0.8434], ["O", 0.8254, 0.6434, 0.9136], ["O", 0.9403, 0.7208, 0.742], ["O", 0.8951, 0.2893, 0.8979], ["Ta", 0.1384, 0.4647, 0.7336], ["O", 0.7429, 0.8594, 0.912], ["O", 0.3668, 0.158, 0.6974], ["O", 0.6203, 0.6052, 0.7479], ["O", 0.1598, 0.5192, 0.8599], ["O", 0.0559, 0.1577, 0.9073], ["O", 0.6764, 0.8352, 0.6374], ["O", 0.1078, 0.6762, 0.9076], ["O", 0.3234, 0.3162, 0.9221], ["O", 0.3341, 0.1787, 0.6394], ["Mg", 0.6748, 0.006, 0.6572], ["O", 0.328, 0.5346, 0.7206], ["O", 0.6653, 0.3571, 0.638], ["Mg", 0.7067, 0.995, 0.9366], ["O", 0.8408, 0.6946, 0.9652], ["O", 0.9798, 0.501, 0.6368], ["Mg", 0.6947, 0.4432, 0.8256], ["O", 0.6958, 0.3753, 0.7341], ["O", 0.4997, 0.5179, 0.6387], ["O", 0.8241, 0.6653, 0.6377], ["O", 0.4966, 0.0119, 0.9639], ["O", 0.1722, 0.4519, 0.9122], ["O", 0.2567, 0.3099, 0.8641], ["Ta", 0.6317, 0.9784, 0.7675], ["Ta", 0.7486, 0.2387, 0.7175], ["Ta", 0.8502, 0.5182, 0.6637], ["O", 0.3325, 0.1583, 0.9652], ["O", 0.1048, 0.9395, 0.6968], ["Ta", 0.2538, 0.6564, 0.8908], ["O", 0.5813, 0.1091, 0.8554], ["O", 0.6675, 0.8246, 0.9641], ["O", 0.1568, 0.2121, 0.8081], ["O", 0.3642, 0.8291, 0.8694], ["O", 0.2711, 0.788, 0.6984], ["O", 0.2495, 0.9226, 0.7492], ["Mg", 0.081, 0.5873, 0.8281], ["O", 0.1785, 0.3447, 0.9638], ["O", 0.0433, 0.0284, 0.6404], ["Ta", 0.0893, 0.3006, 0.8771], ["O", 0.4079, 0.2257, 0.7809], ["O", 0.5321, 0.5538, 0.9105], ["Ta", 0.5076, 0.1592, 0.9358], ["O", 0.5232, 0.9723, 0.8042], ["Ta", 0.0058, 0.7265, 0.9351], ["Mg", 0.9887, 0.2772, 0.6652], ["Ta", 0.3102, 0.5106, 0.6728], ["Mg", 0.4973, 0.3305, 0.6651], ["Ta", 0.4051, 0.9515, 0.8359], ["O", 0.5084, 0.5226, 0.9652], ["O", 0.0632, 0.9057, 0.9192], ["Ta", 0.7622, 0.5627, 0.7522], ["O", 0.1353, 0.3529, 0.7657], ["O", 0.8188, 0.1161, 0.7881], ["Mg", 0.5253, 0.699, 0.7309], ["O", 0.6358, 0.3124, 0.9631], ["O", 0.4646, 0.7952, 0.7612], ["O", 0.9253, 0.3063, 0.7336], ["O", 0.1185, 0.4508, 0.6889], ["O", 0.508, 0.6741, 0.6848], ["O", 0.737, 0.0754, 0.6968], ["O", 0.1684, 0.3632, 0.6389], ["Ta", 0.1733, 0.1097, 0.9324], ["O", 0.5, 0.9864, 0.6396], ["Ta", 0.337, 0.2328, 0.8166], ["Ta", 0.0028, 0.2608, 0.8002], ["O", 0.9769, 0.6308, 0.6917], ["Mg", 0.9872, 0.3426, 0.9398], ["Ta", 0.6765, 0.6888, 0.6658], ["O", 0.6761, 0.5188, 0.6821], ["Ta", 0.7172, 0.2588, 0.8805], ["O", 0.1465, 0.8197, 0.966], ["O", 0.326, 0.6304, 0.9654], ["O", 0.8055, 0.4147, 0.8545], ["O", 0.9944, 0.426, 0.8035], ["O", 0.8385, 0.167, 0.9623], ["O", 0.3229, 0.3484, 0.6797], ["Mg", 0.3965, 0.1283, 0.7404], ["O", 0.4051, 0.6858, 0.9146], ["O", 0.3274, 0.6581, 0.6403], ["O", 0.7999, 0.8238, 0.6904], ["O", 0.4999, 0.3745, 0.8386], ["Mg", 0.2838, 0.7894, 0.7734], ["O", 0.8048, 0.3375, 0.6817], ["O", 0.2413, 0.7797, 0.8164], ["Ta", 0.1257, 0.7998, 0.7181], ["O", 0.1684, 0.8372, 0.6384], ["O", 0.3085, 0.0602, 0.8348], ["O", 0.1392, 0.6262, 0.7483]]}, "structure_after_r2scan": {"lattice_angstrom": [[9.228, 5.328, 0.0], [-9.228, 5.328, 0.0], [0.0, 0.0, 45.502]], "sites_fractional": [["Si", 0.9974, 0.4996, 0.6008], ["Si", 0.1668, 0.8346, 0.6035], ["Si", 0.0083, 0.0054, 0.6043], ["Si", 0.1687, 0.3378, 0.6019], ["Si", 0.3315, 0.6624, 0.603], ["Si", 0.3325, 0.1664, 0.6026], ["Si", 0.4979, 0.5008, 0.602], ["Si", 0.669, 0.8332, 0.601], ["Si", 0.4985, 0.9981, 0.6032], ["Si", 0.6644, 0.3348, 0.6015], ["Si", 0.8338, 0.667, 0.6008], ["Si", 0.8352, 0.1676, 0.602], ["C", 0.1669, 0.6667, 0.5891], ["C", 0.334, 0.0009, 0.5889], ["C", 0.1687, 0.1703, 0.5887], ["C", 0.3339, 0.501, 0.588], ["C", 0.4994, 0.8314, 0.5891], ["C", 0.4977, 0.3337, 0.5886], ["C", 0.6665, 0.6659, 0.5881], ["C", 0.8372, 0.0009, 0.5891], ["C", 0.666, 0.1665, 0.5893], ["C", 0.8321, 0.5005, 0.5873], ["C", 0.0005, 0.8353, 0.5893], ["C", 0.0003, 0.3341, 0.5882], ["Si", 0.167, 0.6668, 0.5473], ["Si", 0.3336, 0.0002, 0.5474], ["Si", 0.1669, 0.1671, 0.5472], ["Si", 0.3334, 0.5002, 0.5468], ["Si", 0.4993, 0.8327, 0.5472], ["Si", 0.499, 0.3331, 0.547], ["Si", 0.6664, 0.6662, 0.5467], ["Si", 0.8346, 0.0001, 0.5473], ["Si", 0.6661, 0.1662, 0.5473], ["Si", 0.833, 0.5001, 0.5464], ["Si", 0.0003, 0.8341, 0.5474], ["Si", 0.0, 0.3332, 0.5468], ["C", 0.1667, 0.5, 0.5332], ["C", 0.3333, 0.8333, 0.5332], ["C", 0.1667, 1.0, 0.5332], ["C", 0.3333, 0.3333, 0.5332], ["C", 0.5, 0.6667, 0.5332], ["C", 0.5, 0.1667, 0.5332], ["C", 0.6667, 0.5, 0.5332], ["C", 0.8333, 0.8333, 0.5332], ["C", 0.6667, 1.0, 0.5332], ["C", 0.8333, 0.3333, 0.5332], ["C", 0.0, 0.6667, 0.5332], ["C", 0.0, 0.1667, 0.5332], ["Si", 0.1667, 0.5, 0.4916], ["Si", 0.3333, 0.8333, 0.4916], ["Si", 0.1667, 1.0, 0.4916], ["Si", 0.3333, 0.3333, 0.4916], ["Si", 0.5, 0.6667, 0.4916], ["Si", 0.5, 0.1667, 0.4916], ["Si", 0.6667, 0.5, 0.4916], ["Si", 0.8333, 0.8333, 0.4916], ["Si", 0.6667, 1.0, 0.4916], ["Si", 0.8333, 0.3333, 0.4916], ["Si", 0.0, 0.6667, 0.4916], ["Si", 0.0, 0.1667, 0.4916], ["C", 0.1667, 0.6667, 0.4777], ["C", 0.3333, 0.0, 0.4777], ["C", 0.1667, 0.1667, 0.4777], ["C", 0.3333, 0.5, 0.4777], ["C", 0.5, 0.8333, 0.4777], ["C", 0.5, 0.3333, 0.4777], ["C", 0.6667, 0.6667, 0.4777], ["C", 0.8333, 0.0, 0.4777], ["C", 0.6667, 0.1667, 0.4777], ["C", 0.8333, 0.5, 0.4777], ["C", 0.0, 0.8333, 0.4777], ["C", 0.0, 0.3333, 0.4777], ["Si", 0.1667, 0.6667, 0.4362], ["Si", 0.3333, 0.0, 0.4362], ["Si", 0.1667, 0.1667, 0.4362], ["Si", 0.3333, 0.5, 0.4362], ["Si", 0.5, 0.8333, 0.4362], ["Si", 0.5, 0.3333, 0.4362], ["Si", 0.6667, 0.6667, 0.4362], ["Si", 0.8333, 0.0, 0.4362], ["Si", 0.6667, 0.1667, 0.4362], ["Si", 0.8333, 0.5, 0.4362], ["Si", 0.0, 0.8333, 0.4362], ["Si", 0.0, 0.3333, 0.4362], ["C", 1.0, 0.5, 0.4225], ["C", 0.1667, 0.8333, 0.4225], ["C", 0.0, 0.0, 0.4225], ["C", 0.1667, 0.3333, 0.4225], ["C", 0.3333, 0.6667, 0.4225], ["C", 0.3333, 0.1667, 0.4225], ["C", 0.5, 0.5, 0.4225], ["C", 0.6667, 0.8333, 0.4225], ["C", 0.5, 1.0, 0.4225], ["C", 0.6667, 0.3333, 0.4225], ["C", 0.8333, 0.6667, 0.4225], ["C", 0.8333, 0.1667, 0.4225], ["Si", 1.0, 0.5, 0.3809], ["Si", 0.1667, 0.8333, 0.3809], ["Si", 0.0, 0.0, 0.3809], ["Si", 0.1667, 0.3333, 0.3809], ["Si", 0.3333, 0.6667, 0.3809], ["Si", 0.3333, 0.1667, 0.3809], ["Si", 0.5, 0.5, 0.3809], ["Si", 0.6667, 0.8333, 0.3809], ["Si", 0.5, 1.0, 0.3809], ["Si", 0.6667, 0.3333, 0.3809], ["Si", 0.8333, 0.6667, 0.3809], ["Si", 0.8333, 0.1667, 0.3809], ["C", 0.1667, 0.6667, 0.3671], ["C", 0.3333, 0.0, 0.3671], ["C", 0.1667, 0.1667, 0.3671], ["C", 0.3333, 0.5, 0.3671], ["C", 0.5, 0.8333, 0.3671], ["C", 0.5, 0.3333, 0.3671], ["C", 0.6667, 0.6667, 0.3671], ["C", 0.8333, 0.0, 0.3671], ["C", 0.6667, 0.1667, 0.3671], ["C", 0.8333, 0.5, 0.3671], ["C", 0.0, 0.8333, 0.3671], ["C", 0.0, 0.3333, 0.3671], ["H", 0.1667, 0.6667, 0.3435], ["H", 0.3333, 0.0, 0.3435], ["H", 0.1667, 0.1667, 0.3435], ["H", 0.3333, 0.5, 0.3435], ["H", 0.5, 0.8333, 0.3435], ["H", 0.5, 0.3333, 0.3435], ["H", 0.6667, 0.6667, 0.3435], ["H", 0.8333, 0.0, 0.3435], ["H", 0.6667, 0.1667, 0.3435], ["H", 0.8333, 0.5, 0.3435], ["H", 0.0, 0.8333, 0.3435], ["H", 0.0, 0.3333, 0.3435], ["Si", 0.997, 0.502, 0.9977], ["Si", 0.1644, 0.8297, 0.0014], ["Si", 0.0043, 0.0026, 0.0003], ["Si", 0.1674, 0.3338, 0.0003], ["Si", 0.33, 0.658, 0.9997], ["Si", 0.331, 0.1632, 0.0011], ["Si", 0.5003, 0.5006, 0.0016], ["Si", 0.6659, 0.8295, 0.9997], ["Si", 0.4964, 0.9966, 0.0004], ["Si", 0.6606, 0.3277, 0.9989], ["Si", 0.8328, 0.6693, 0.0017], ["Si", 0.8329, 0.1641, 0.9983], ["C", 0.1652, 0.663, 0.0134], ["C", 0.3312, 0.997, 0.0144], ["C", 0.1675, 0.168, 0.0143], ["C", 0.3332, 0.4967, 0.015], ["C", 0.4979, 0.8297, 0.0126], ["C", 0.4984, 0.3318, 0.0136], ["C", 0.6662, 0.6659, 0.0147], ["C", 0.8336, 0.9984, 0.0128], ["C", 0.6662, 0.1643, 0.0131], ["C", 0.8295, 0.498, 0.0124], ["C", 0.0001, 0.8343, 0.0146], ["C", 0.9984, 0.3342, 0.0121], ["Si", 0.1662, 0.6653, 0.055], ["Si", 0.3328, 0.9992, 0.0556], ["Si", 0.1669, 0.1671, 0.0556], ["Si", 0.3331, 0.4991, 0.0558], ["Si", 0.4994, 0.8325, 0.0548], ["Si", 0.4996, 0.333, 0.0553], ["Si", 0.6666, 0.6667, 0.0558], ["Si", 0.8333, 0.9998, 0.0548], ["Si", 0.6669, 0.1663, 0.0548], ["Si", 0.8325, 0.4989, 0.0547], ["Si", 1.0, 0.8338, 0.0557], ["Si", 0.9995, 0.3338, 0.0545], ["C", 0.1667, 0.5, 0.069], ["C", 0.3333, 0.8333, 0.069], ["C", 0.1667, 1.0, 0.069], ["C", 0.3333, 0.3333, 0.069], ["C", 0.5, 0.6667, 0.069], ["C", 0.5, 0.1667, 0.069], ["C", 0.6667, 0.5, 0.069], ["C", 0.8333, 0.8333, 0.069], ["C", 0.6667, 1.0, 0.069], ["C", 0.8333, 0.3333, 0.069], ["C", 0.0, 0.6667, 0.069], ["C", 0.0, 0.1667, 0.069], ["Si", 0.1667, 0.5, 0.1107], ["Si", 0.3333, 0.8333, 0.1107], ["Si", 0.1667, 1.0, 0.1107], ["Si", 0.3333, 0.3333, 0.1107], ["Si", 0.5, 0.6667, 0.1107], ["Si", 0.5, 0.1667, 0.1107], ["Si", 0.6667, 0.5, 0.1107], ["Si", 0.8333, 0.8333, 0.1107], ["Si", 0.6667, 1.0, 0.1107], ["Si", 0.8333, 0.3333, 0.1107], ["Si", 0.0, 0.6667, 0.1107], ["Si", 0.0, 0.1667, 0.1107], ["C", 0.1667, 0.6667, 0.1245], ["C", 0.3333, 0.0, 0.1245], ["C", 0.1667, 0.1667, 0.1245], ["C", 0.3333, 0.5, 0.1245], ["C", 0.5, 0.8333, 0.1245], ["C", 0.5, 0.3333, 0.1245], ["C", 0.6667, 0.6667, 0.1245], ["C", 0.8333, 0.0, 0.1245], ["C", 0.6667, 0.1667, 0.1245], ["C", 0.8333, 0.5, 0.1245], ["C", 0.0, 0.8333, 0.1245], ["C", 0.0, 0.3333, 0.1245], ["Si", 0.1667, 0.6667, 0.166], ["Si", 0.3333, 0.0, 0.166], ["Si", 0.1667, 0.1667, 0.166], ["Si", 0.3333, 0.5, 0.166], ["Si", 0.5, 0.8333, 0.166], ["Si", 0.5, 0.3333, 0.166], ["Si", 0.6667, 0.6667, 0.166], ["Si", 0.8333, 0.0, 0.166], ["Si", 0.6667, 0.1667, 0.166], ["Si", 0.8333, 0.5, 0.166], ["Si", 0.0, 0.8333, 0.166], ["Si", 0.0, 0.3333, 0.166], ["C", 1.0, 0.5, 0.1797], ["C", 0.1667, 0.8333, 0.1797], ["C", 0.0, 0.0, 0.1797], ["C", 0.1667, 0.3333, 0.1797], ["C", 0.3333, 0.6667, 0.1797], ["C", 0.3333, 0.1667, 0.1797], ["C", 0.5, 0.5, 0.1797], ["C", 0.6667, 0.8333, 0.1797], ["C", 0.5, 1.0, 0.1797], ["C", 0.6667, 0.3333, 0.1797], ["C", 0.8333, 0.6667, 0.1797], ["C", 0.8333, 0.1667, 0.1797], ["Si", 1.0, 0.5, 0.2213], ["Si", 0.1667, 0.8333, 0.2213], ["Si", 0.0, 0.0, 0.2213], ["Si", 0.1667, 0.3333, 0.2213], ["Si", 0.3333, 0.6667, 0.2213], ["Si", 0.3333, 0.1667, 0.2213], ["Si", 0.5, 0.5, 0.2213], ["Si", 0.6667, 0.8333, 0.2213], ["Si", 0.5, 1.0, 0.2213], ["Si", 0.6667, 0.3333, 0.2213], ["Si", 0.8333, 0.6667, 0.2213], ["Si", 0.8333, 0.1667, 0.2213], ["C", 0.1667, 0.6667, 0.2352], ["C", 0.3333, 0.0, 0.2352], ["C", 0.1667, 0.1667, 0.2352], ["C", 0.3333, 0.5, 0.2352], ["C", 0.5, 0.8333, 0.2352], ["C", 0.5, 0.3333, 0.2352], ["C", 0.6667, 0.6667, 0.2352], ["C", 0.8333, 0.0, 0.2352], ["C", 0.6667, 0.1667, 0.2352], ["C", 0.8333, 0.5, 0.2352], ["C", 0.0, 0.8333, 0.2352], ["C", 0.0, 0.3333, 0.2352], ["H", 0.1667, 0.6667, 0.2587], ["H", 0.3333, 0.0, 0.2587], ["H", 0.1667, 0.1667, 0.2587], ["H", 0.3333, 0.5, 0.2587], ["H", 0.5, 0.8333, 0.2587], ["H", 0.5, 0.3333, 0.2587], ["H", 0.6667, 0.6667, 0.2587], ["H", 0.8333, 0.0, 0.2587], ["H", 0.6667, 0.1667, 0.2587], ["H", 0.8333, 0.5, 0.2587], ["H", 0.0, 0.8333, 0.2587], ["H", 0.0, 0.3333, 0.2587], ["O", 0.7867, 0.537, 0.7942], ["O", 0.9881, 0.5104, 0.9611], ["Ta", 0.6909, 0.682, 0.9316], ["Ta", 0.3461, 0.4887, 0.9374], ["Mg", 0.8659, 0.9877, 0.7119], ["Mg", 0.4413, 0.3506, 0.8854], ["O", 0.0324, 0.0234, 0.9645], ["Mg", 0.3191, 0.8226, 0.6579], ["O", 0.7188, 0.8909, 0.7433], ["O", 0.0527, 0.1342, 0.693], ["O", 0.6191, 0.0843, 0.9159], ["Ta", 0.1902, 0.0957, 0.674], ["O", 0.327, 0.0679, 0.9146], ["O", 0.5883, 0.2935, 0.9012], ["O", 0.5773, 0.0749, 0.7441], ["O", 0.8378, 0.1619, 0.6378], ["O", 0.9681, 0.1996, 0.8425], ["O", 0.8198, 0.6266, 0.9144], ["O", 0.9363, 0.7031, 0.7418], ["O", 0.8873, 0.2651, 0.8974], ["Ta", 0.1344, 0.4392, 0.7322], ["O", 0.7388, 0.8427, 0.9111], ["O", 0.3675, 0.1414, 0.6969], ["O", 0.615, 0.5828, 0.7493], ["O", 0.1468, 0.4944, 0.8589], ["O", 0.0498, 0.1343, 0.9061], ["O", 0.6765, 0.8305, 0.6376], ["O", 0.0971, 0.656, 0.9072], ["O", 0.3136, 0.3015, 0.9224], ["O", 0.3339, 0.1687, 0.639], ["Mg", 0.6735, 0.0027, 0.6567], ["O", 0.3256, 0.5168, 0.7197], ["O", 0.6612, 0.3514, 0.637], ["Mg", 0.7185, 0.9891, 0.9358], ["O", 0.8382, 0.6866, 0.9653], ["O", 0.9746, 0.4937, 0.6367], ["Mg", 0.6901, 0.43, 0.8271], ["O", 0.7003, 0.3605, 0.7376], ["O", 0.495, 0.5118, 0.6385], ["O", 0.8215, 0.6557, 0.6378], ["O", 0.4894, 0.002, 0.9644], ["O", 0.1609, 0.4319, 0.9117], ["O", 0.2497, 0.2919, 0.8637], ["Ta", 0.6209, 0.9527, 0.7672], ["Ta", 0.7398, 0.2203, 0.7176], ["Ta", 0.84, 0.5002, 0.6635], ["O", 0.3298, 0.1499, 0.9649], ["O", 0.1066, 0.9151, 0.6949], ["Ta", 0.2383, 0.6298, 0.8902], ["O", 0.5718, 0.084, 0.8557], ["O", 0.6688, 0.8194, 0.9637], ["O", 0.1544, 0.1902, 0.8075], ["O", 0.3512, 0.8014, 0.8681], ["O", 0.2663, 0.7627, 0.6975], ["O", 0.2428, 0.8984, 0.7482], ["Mg", 0.0743, 0.5635, 0.8265], ["O", 0.1732, 0.3404, 0.9639], ["O", 0.0406, 0.0283, 0.6401], ["Ta", 0.0794, 0.2777, 0.8766], ["O", 0.4045, 0.2006, 0.7809], ["O", 0.5289, 0.5369, 0.9108], ["Ta", 0.5036, 0.1473, 0.9367], ["O", 0.5256, 0.9459, 0.8054], ["Ta", 0.0001, 0.707, 0.9361], ["Mg", 0.0009, 0.2447, 0.6639], ["Ta", 0.3108, 0.498, 0.6718], ["Mg", 0.4959, 0.3191, 0.6651], ["Ta", 0.3977, 0.9248, 0.8353], ["O", 0.5063, 0.5175, 0.965], ["O", 0.0569, 0.8866, 0.9191], ["Ta", 0.7619, 0.5476, 0.7544], ["O", 0.1264, 0.3205, 0.7636], ["O", 0.816, 0.0912, 0.786], ["Mg", 0.5249, 0.6807, 0.731], ["O", 0.6333, 0.305, 0.9628], ["O", 0.4534, 0.7711, 0.7609], ["O", 0.9211, 0.2864, 0.731], ["O", 0.1141, 0.4254, 0.6879], ["O", 0.5068, 0.6629, 0.6848], ["O", 0.7353, 0.0601, 0.6966], ["O", 0.1717, 0.3561, 0.6379], ["Ta", 0.1677, 0.0897, 0.932], ["O", 0.4984, 0.9815, 0.6393], ["Ta", 0.3332, 0.2092, 0.8165], ["Ta", 0.9982, 0.2345, 0.7991], ["O", 0.9697, 0.6062, 0.6921], ["Mg", 0.9855, 0.3356, 0.9402], ["Ta", 0.6761, 0.6816, 0.6655], ["O", 0.6697, 0.5093, 0.6819], ["Ta", 0.7069, 0.2338, 0.8807], ["O", 0.1451, 0.8142, 0.9657], ["O", 0.3223, 0.6229, 0.9647], ["O", 0.7965, 0.3899, 0.8548], ["O", 0.9936, 0.4015, 0.8019], ["O", 0.838, 0.1618, 0.9623], ["O", 0.3207, 0.3339, 0.6789], ["Mg", 0.3888, 0.1041, 0.7405], ["O", 0.395, 0.6618, 0.9128], ["O", 0.3253, 0.6503, 0.64], ["O", 0.802, 0.8128, 0.6903], ["O", 0.4931, 0.3527, 0.8385], ["Mg", 0.2709, 0.7604, 0.772], ["O", 0.7706, 0.3155, 0.6821], ["O", 0.2369, 0.7556, 0.8147], ["Ta", 0.12, 0.7738, 0.7171], ["O", 0.1726, 0.8404, 0.6386], ["O", 0.3019, 0.0344, 0.8338], ["O", 0.1289, 0.5982, 0.7468]]}, "definitions": "The barrier for holes is the channel's valence edge less the insulator's, and that for electrons is the insulator's conduction edge less the channel's. By our own rule, the glass's valence edge passes over one filled level for every 20 anions, which in oxides usually puts it 0.2 to 0.7 eV under the highest, and with nitrogen can put it further. Its conduction edge passes over up to as many empty levels that are spread over fewer than ten atoms.", "run_times": ["r²SCAN and HSE06 on the channel's crystal (8 atoms): 8 s on 16 vCPUs (Intel Xeon).", "melt, quench and vibrations of the glass with PET-MAD, 6 runs (107 atoms): 2,184 to 2,443 s each on 4 vCPUs (AMD EPYC).", "r²SCAN relaxation of the glass in the DFT code, 6 runs (107 atoms): 145 to 549 s each on 16 vCPUs (AMD EPYC, Intel Xeon).", "levels of the glass in the DFT code, once with HSE06 and twice with dielectric-dependent PBE0, 6 runs (107 atoms): 219 to 254 s each on 16 vCPUs (AMD EPYC).", "melt and quench of the insulator on the channel with PET-MAD, 10 runs (276 atoms): 1,076 to 2,020 s each on 16 vCPUs (AMD EPYC).", "r²SCAN relaxation of the stack in the DFT code, 10 runs (372 atoms): 236 to 366 s each on 16 vCPUs (AMD EPYC, Intel Xeon)."]}